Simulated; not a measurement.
{"material": "amorphous Sc₀.₆Zr₀.₄O₁.₂₄N₀.₃₁ on GaN", "family": "amorphous insulators on GaN and silicon carbide", "design": {"channel": "GaN", "host": "Sc", "guest": "Zr", "share": 0.4, "nitrogen": 0.2}, "what": "one periodic stack of amorphous Sc₀.₆Zr₀.₄O₁.₂₄N₀.₃₁ and GaN(0001), with two interfaces", "formula": "Ga120Sc27Zr18H18N135O63", "method": "Quenched from the melt with the learned potential PET-MAD, and partly relaxed in r²SCAN with the channel's inner planes held. The barriers use this stack's line-up, HSE06 edges for the channel, and dielectric-dependent PBE0 edges for the vibrating glass. The channel is two mirrored halves, whose backs are capped with hydrogen and face each other across a gap.", "check_against_measurements": {"summary": "Barriers for holes were compared with 18 photoemission values from three groups, mostly of simple oxides on GaN. A change of insulator within one group's values was 0.63 eV off, against 1.03 eV for predicting no change, but among the metal oxides alone it was hardly better than predicting no change. Barriers for electrons failed the same check (1.6 eV off, no better than no change), and oxynitrides, the interface's own dipole and the other properties are unchecked.", "properties": {"barrier for holes": {"bar": "missed, with an error in a change of 0.63 eV, where 0.5 was allowed and predicting no change gives 1.03", "least_change_taken_as_resolved": "0.65 eV"}}, "failed": {"barrier for electrons": "an error in a change of 1.63 eV, against a bar of 0.50 and 1.60 for predicting no change"}}, "known_limit": "Against 12 measured cases on GaN and SiC, ten of this method's conduction edges were within about 0.8 eV, as often high as low. MgO's was about 3 eV too low, and that of an oxide of Al and Ti 1.5 eV too high. So a change in the barrier for electrons between insulators was no better than predicting none.", "caveats": ["By our own rule, a cell is partly crystallised if its cations' strongest Bragg peak is over half a perfect crystal's. Glassy ones have 0.15 to 0.4 of it, and some lie between.", "The hybrid's gaps of these glasses can miss those of real films by about 2 eV either way. Silica's is 9.9 eV against a measured 8.9 (Afanas'ev and Stesmans, 2000), and MgO's barriers on GaN are 2.3 eV for holes and 0.1 for electrons, against a measured 1.2 and 2.8 (Supardan and colleagues, 2019)."], "quench_ps": 13.8, "partly_crystallised": false, "strongest_bragg_peak_of_the_cations": 0.386, "barriers_ev": {"electrons": 1.754, "holes": -0.587}, "r2scan_gap_at_one_k_point_ev": 1.126, "largest_force_left_ev_angstrom": 0.093, "structure_from_learned_potential": {"lattice_angstrom": [[9.567, 5.524, 0.0], [-9.567, 5.524, 0.0], [0.0, 0.0, 47.029]], "sites_fractional": [["Ga", 0.0046, 0.5076, 0.5972], ["Ga", 0.1713, 0.8385, 0.5969], ["Ga", 0.9944, 0.996, 0.598], ["Ga", 0.1669, 0.3323, 0.59], ["Ga", 0.3388, 0.6774, 0.5976], ["Ga", 0.3373, 0.1713, 0.601], ["Ga", 0.5043, 0.5029, 0.5893], ["Ga", 0.6692, 0.8422, 0.5935], ["Ga", 0.5051, 0.0061, 0.5968], ["Ga", 0.6717, 0.3359, 0.5981], ["Ga", 0.8365, 0.6672, 0.5968], ["Ga", 0.8394, 0.1706, 0.5946], ["N", 0.1713, 0.6711, 0.583], ["N", 0.3383, 0.0075, 0.5837], ["N", 0.1662, 0.1646, 0.5838], ["N", 0.3356, 0.504, 0.5843], ["N", 0.501, 0.8381, 0.5817], ["N", 0.5038, 0.3351, 0.5838], ["N", 0.67, 0.671, 0.5824], ["N", 0.8387, 0.0051, 0.5814], ["N", 0.6715, 0.1725, 0.5826], ["N", 0.8347, 0.5007, 0.5832], ["N", 0.0009, 0.8331, 0.583], ["N", 0.0061, 0.3424, 0.5823], ["Ga", 0.1669, 0.6676, 0.5416], ["Ga", 0.3341, 0.0008, 0.5422], ["Ga", 0.1666, 0.1636, 0.5414], ["Ga", 0.3333, 0.5021, 0.5401], ["Ga", 0.4997, 0.8346, 0.5408], ["Ga", 0.5003, 0.3305, 0.5412], ["Ga", 0.6695, 0.669, 0.5403], ["Ga", 0.8351, 0.0011, 0.5406], ["Ga", 0.6665, 0.1671, 0.5413], ["Ga", 0.8332, 0.4997, 0.5416], ["Ga", 0.0005, 0.8333, 0.5416], ["Ga", 0.9991, 0.3349, 0.5404], ["N", 0.0, 0.5, 0.5278], ["N", 0.1667, 0.8333, 0.5278], ["N", 0.0, 0.0, 0.5278], ["N", 0.1667, 0.3333, 0.5278], ["N", 0.3333, 0.6667, 0.5278], ["N", 0.3333, 0.1667, 0.5278], ["N", 0.5, 0.5, 0.5278], ["N", 0.6667, 0.8333, 0.5278], ["N", 0.5, 0.0, 0.5278], ["N", 0.6667, 0.3333, 0.5278], ["N", 0.8333, 0.6667, 0.5278], ["N", 0.8333, 0.1667, 0.5278], ["Ga", 0.0, 0.5, 0.4862], ["Ga", 0.1667, 0.8333, 0.4862], ["Ga", 0.0, 0.0, 0.4862], ["Ga", 0.1667, 0.3333, 0.4862], ["Ga", 0.3333, 0.6667, 0.4862], ["Ga", 0.3333, 0.1667, 0.4862], ["Ga", 0.5, 0.5, 0.4862], ["Ga", 0.6667, 0.8333, 0.4862], ["Ga", 0.5, 0.0, 0.4862], ["Ga", 0.6667, 0.3333, 0.4862], ["Ga", 0.8333, 0.6667, 0.4862], ["Ga", 0.8333, 0.1667, 0.4862], ["N", 0.1667, 0.6667, 0.4725], ["N", 0.3333, 1.0, 0.4725], ["N", 0.1667, 0.1667, 0.4725], ["N", 0.3333, 0.5, 0.4725], ["N", 0.5, 0.8333, 0.4725], ["N", 0.5, 0.3333, 0.4725], ["N", 0.6667, 0.6667, 0.4725], ["N", 0.8333, 1.0, 0.4725], ["N", 0.6667, 0.1667, 0.4725], ["N", 0.8333, 0.5, 0.4725], ["N", 0.0, 0.8333, 0.4725], ["N", 1.0, 0.3333, 0.4725], ["Ga", 0.1667, 0.6667, 0.4309], ["Ga", 0.3333, 1.0, 0.4309], ["Ga", 0.1667, 0.1667, 0.4309], ["Ga", 0.3333, 0.5, 0.4309], ["Ga", 0.5, 0.8333, 0.4309], ["Ga", 0.5, 0.3333, 0.4309], ["Ga", 0.6667, 0.6667, 0.4309], ["Ga", 0.8333, 1.0, 0.4309], ["Ga", 0.6667, 0.1667, 0.4309], ["Ga", 0.8333, 0.5, 0.4309], ["Ga", 0.0, 0.8333, 0.4309], ["Ga", 1.0, 0.3333, 0.4309], ["N", 0.0, 0.5, 0.4173], ["N", 0.1667, 0.8333, 0.4173], ["N", 0.0, 0.0, 0.4173], ["N", 0.1667, 0.3333, 0.4173], ["N", 0.3333, 0.6667, 0.4173], ["N", 0.3333, 0.1667, 0.4173], ["N", 0.5, 0.5, 0.4173], ["N", 0.6667, 0.8333, 0.4173], ["N", 0.5, 0.0, 0.4173], ["N", 0.6667, 0.3333, 0.4173], ["N", 0.8333, 0.6667, 0.4173], ["N", 0.8333, 0.1667, 0.4173], ["Ga", 0.0, 0.5, 0.3757], ["Ga", 0.1667, 0.8333, 0.3757], ["Ga", 0.0, 0.0, 0.3757], ["Ga", 0.1667, 0.3333, 0.3757], ["Ga", 0.3333, 0.6667, 0.3757], ["Ga", 0.3333, 0.1667, 0.3757], ["Ga", 0.5, 0.5, 0.3757], ["Ga", 0.6667, 0.8333, 0.3757], ["Ga", 0.5, 0.0, 0.3757], ["Ga", 0.6667, 0.3333, 0.3757], ["Ga", 0.8333, 0.6667, 0.3757], ["Ga", 0.8333, 0.1667, 0.3757], ["N", 0.1667, 0.6667, 0.3621], ["N", 0.3333, 1.0, 0.3621], ["N", 0.1667, 0.1667, 0.3621], ["N", 0.3333, 0.5, 0.3621], ["N", 0.5, 0.8333, 0.3621], ["N", 0.5, 0.3333, 0.3621], ["N", 0.6667, 0.6667, 0.3621], ["N", 0.8333, 1.0, 0.3621], ["N", 0.6667, 0.1667, 0.3621], ["N", 0.8333, 0.5, 0.3621], ["N", 0.0, 0.8333, 0.3621], ["N", 1.0, 0.3333, 0.3621], ["H", 0.3333, 1.0, 0.3404], ["H", 0.1667, 0.1667, 0.3404], ["H", 0.3333, 0.5, 0.3404], ["H", 0.5, 0.8333, 0.3404], ["H", 0.6667, 0.6667, 0.3404], ["H", 0.6667, 0.1667, 0.3404], ["H", 0.8333, 0.5, 0.3404], ["H", 0.0, 0.8333, 0.3404], ["H", 1.0, 0.3333, 0.3404], ["Ga", 0.9923, 0.4939, 0.9985], ["Ga", 0.1665, 0.8322, 0.9985], ["Ga", 0.9951, 0.9987, 0.9977], ["Ga", 0.1642, 0.3304, 0.0071], ["Ga", 0.3265, 0.6662, 0.9998], ["Ga", 0.3318, 0.1631, 0.9981], ["Ga", 0.4974, 0.4976, 0.9993], ["Ga", 0.6664, 0.8366, 0.9973], ["Ga", 0.4995, 0.9977, 0.0019], ["Ga", 0.6609, 0.3327, 0.0018], ["Ga", 0.8327, 0.6666, 0.0073], ["Ga", 0.8307, 0.1621, 0.0003], ["N", 0.1594, 0.662, 0.0133], ["N", 0.3302, 0.9977, 0.014], ["N", 0.1645, 0.1628, 0.0131], ["N", 0.332, 0.5001, 0.0133], ["N", 0.4977, 0.8275, 0.0135], ["N", 0.4944, 0.3328, 0.014], ["N", 0.6637, 0.6669, 0.0124], ["N", 0.8294, 0.9967, 0.0137], ["N", 0.6669, 0.168, 0.0141], ["N", 0.8304, 0.4983, 0.0148], ["N", 0.0005, 0.8344, 0.0136], ["N", 0.9968, 0.3305, 0.014], ["Ga", 0.1657, 0.6665, 0.0547], ["Ga", 0.3328, 0.9997, 0.0551], ["Ga", 0.1668, 0.1641, 0.0554], ["Ga", 0.3347, 0.5017, 0.0558], ["Ga", 0.5002, 0.8326, 0.055], ["Ga", 0.4987, 0.3328, 0.0552], ["Ga", 0.6648, 0.6674, 0.0554], ["Ga", 0.8327, 0.9991, 0.0549], ["Ga", 0.6668, 0.1665, 0.0555], ["Ga", 0.8334, 0.4985, 0.0563], ["Ga", 0.0025, 0.8355, 0.0556], ["Ga", 0.998, 0.333, 0.056], ["N", 0.0, 0.5, 0.0688], ["N", 0.1667, 0.8333, 0.0688], ["N", 0.0, 0.0, 0.0688], ["N", 0.1667, 0.3333, 0.0688], ["N", 0.3333, 0.6667, 0.0688], ["N", 0.3333, 0.1667, 0.0688], ["N", 0.5, 0.5, 0.0688], ["N", 0.6667, 0.8333, 0.0688], ["N", 0.5, 0.0, 0.0688], ["N", 0.6667, 0.3333, 0.0688], ["N", 0.8333, 0.6667, 0.0688], ["N", 0.8333, 0.1667, 0.0688], ["Ga", 0.0, 0.5, 0.1104], ["Ga", 0.1667, 0.8333, 0.1104], ["Ga", 0.0, 0.0, 0.1104], ["Ga", 0.1667, 0.3333, 0.1104], ["Ga", 0.3333, 0.6667, 0.1104], ["Ga", 0.3333, 0.1667, 0.1104], ["Ga", 0.5, 0.5, 0.1104], ["Ga", 0.6667, 0.8333, 0.1104], ["Ga", 0.5, 0.0, 0.1104], ["Ga", 0.6667, 0.3333, 0.1104], ["Ga", 0.8333, 0.6667, 0.1104], ["Ga", 0.8333, 0.1667, 0.1104], ["N", 0.1667, 0.6667, 0.1241], ["N", 0.3333, 1.0, 0.1241], ["N", 0.1667, 0.1667, 0.1241], ["N", 0.3333, 0.5, 0.1241], ["N", 0.5, 0.8333, 0.1241], ["N", 0.5, 0.3333, 0.1241], ["N", 0.6667, 0.6667, 0.1241], ["N", 0.8333, 1.0, 0.1241], ["N", 0.6667, 0.1667, 0.1241], ["N", 0.8333, 0.5, 0.1241], ["N", 0.0, 0.8333, 0.1241], ["N", 1.0, 0.3333, 0.1241], ["Ga", 0.1667, 0.6667, 0.1657], ["Ga", 0.3333, 1.0, 0.1657], ["Ga", 0.1667, 0.1667, 0.1657], ["Ga", 0.3333, 0.5, 0.1657], ["Ga", 0.5, 0.8333, 0.1657], ["Ga", 0.5, 0.3333, 0.1657], ["Ga", 0.6667, 0.6667, 0.1657], ["Ga", 0.8333, 1.0, 0.1657], ["Ga", 0.6667, 0.1667, 0.1657], ["Ga", 0.8333, 0.5, 0.1657], ["Ga", 0.0, 0.8333, 0.1657], ["Ga", 1.0, 0.3333, 0.1657], ["N", 0.0, 0.5, 0.1793], ["N", 0.1667, 0.8333, 0.1793], ["N", 0.0, 0.0, 0.1793], ["N", 0.1667, 0.3333, 0.1793], ["N", 0.3333, 0.6667, 0.1793], ["N", 0.3333, 0.1667, 0.1793], ["N", 0.5, 0.5, 0.1793], ["N", 0.6667, 0.8333, 0.1793], ["N", 0.5, 0.0, 0.1793], ["N", 0.6667, 0.3333, 0.1793], ["N", 0.8333, 0.6667, 0.1793], ["N", 0.8333, 0.1667, 0.1793], ["Ga", 0.0, 0.5, 0.2209], ["Ga", 0.1667, 0.8333, 0.2209], ["Ga", 0.0, 0.0, 0.2209], ["Ga", 0.1667, 0.3333, 0.2209], ["Ga", 0.3333, 0.6667, 0.2209], ["Ga", 0.3333, 0.1667, 0.2209], ["Ga", 0.5, 0.5, 0.2209], ["Ga", 0.6667, 0.8333, 0.2209], ["Ga", 0.5, 0.0, 0.2209], ["Ga", 0.6667, 0.3333, 0.2209], ["Ga", 0.8333, 0.6667, 0.2209], ["Ga", 0.8333, 0.1667, 0.2209], ["N", 0.1667, 0.6667, 0.2345], ["N", 0.3333, 1.0, 0.2345], ["N", 0.1667, 0.1667, 0.2345], ["N", 0.3333, 0.5, 0.2345], ["N", 0.5, 0.8333, 0.2345], ["N", 0.5, 0.3333, 0.2345], ["N", 0.6667, 0.6667, 0.2345], ["N", 0.8333, 1.0, 0.2345], ["N", 0.6667, 0.1667, 0.2345], ["N", 0.8333, 0.5, 0.2345], ["N", 0.0, 0.8333, 0.2345], ["N", 1.0, 0.3333, 0.2345], ["H", 0.3333, 1.0, 0.2562], ["H", 0.1667, 0.1667, 0.2562], ["H", 0.3333, 0.5, 0.2562], ["H", 0.5, 0.8333, 0.2562], ["H", 0.6667, 0.6667, 0.2562], ["H", 0.6667, 0.1667, 0.2562], ["H", 0.8333, 0.5, 0.2562], ["H", 0.0, 0.8333, 0.2562], ["H", 1.0, 0.3333, 0.2562], ["O", 0.4868, 0.6427, 0.8998], ["O", 0.0207, 0.1746, 0.9056], ["O", 0.207, 0.8173, 0.7367], ["Zr", 0.8302, 0.8063, 0.7728], ["Sc", 0.6295, 0.5192, 0.8188], ["Zr", 0.1791, 0.1712, 0.8849], ["O", 0.836, 0.1434, 0.8457], ["O", 0.0487, 0.7202, 0.9067], ["Sc", 0.3096, 0.3512, 0.7303], ["O", 0.0063, 0.538, 0.6357], ["O", 0.804, 0.0432, 0.7923], ["O", 0.2354, 0.4787, 0.8006], ["Sc", 0.6738, 0.5205, 0.7281], ["Sc", 0.5752, 0.0866, 0.8873], ["N", 0.6902, 0.3617, 0.7476], ["O", 0.2877, 0.0374, 0.7943], ["O", 0.6776, 0.3339, 0.6385], ["Sc", 0.4949, 0.2253, 0.7686], ["Zr", 0.123, 0.6318, 0.9388], ["N", 0.3495, 0.1665, 0.9585], ["O", 0.7383, 0.6049, 0.8583], ["O", 0.1951, 0.0202, 0.9065], ["O", 0.5004, 0.9872, 0.9634], ["N", 0.6212, 0.245, 0.8565], ["Sc", 0.4871, 0.3056, 0.6686], ["O", 0.5825, 0.1343, 0.7986], ["O", 0.5464, 0.1836, 0.9194], ["Sc", 0.4857, 0.6727, 0.9413], ["Sc", 0.7763, 0.7915, 0.6565], ["Sc", 0.4178, 0.1342, 0.8299], ["O", 0.6778, 0.4815, 0.6864], ["O", 0.8688, 0.1972, 0.6326], ["O", 0.5259, 0.166, 0.6904], ["Zr", 0.4932, 0.3363, 0.9364], ["N", 0.9653, 0.4685, 0.9591], ["O", 0.8278, 0.1574, 0.9609], ["Sc", 0.8402, 0.0088, 0.933], ["Sc", 0.1624, 0.0052, 0.6541], ["Sc", 0.0564, 0.4082, 0.7081], ["N", 0.683, 0.8441, 0.746], ["O", 0.6626, 0.3511, 0.9628], ["N", 0.9766, 0.9855, 0.9588], ["Sc", 0.1496, 0.0686, 0.77], ["Zr", 0.3595, 0.973, 0.7109], ["Sc", 0.5557, 0.5239, 0.8833], ["N", 0.9804, 0.9613, 0.7433], ["O", 0.103, 0.1957, 0.7955], ["N", 0.6525, 0.6733, 0.7947], ["O", 0.7615, 0.4483, 0.8075], ["Zr", 0.2338, 0.6651, 0.7571], ["N", 0.332, 0.1874, 0.6401], ["N", 0.1679, 0.8276, 0.9579], ["O", 0.7054, 0.0299, 0.6858], ["Zr", 0.2156, 0.7803, 0.8761], ["Zr", 0.7203, 0.1738, 0.6569], ["O", 0.8434, 0.3395, 0.687], ["O", 0.6588, 0.4593, 0.9072], ["Sc", 0.1518, 0.853, 0.8142], ["O", 0.8696, 0.8481, 0.9082], ["O", 0.9257, 0.4182, 0.8509], ["O", 0.3243, 0.1814, 0.7452], ["O", 0.1809, 0.8502, 0.636], ["Zr", 0.8503, 0.5198, 0.6636], ["Zr", 0.2888, 0.3512, 0.8214], ["O", 0.3875, 0.3959, 0.6911], ["Sc", 0.5303, 0.8536, 0.6589], ["Zr", 0.8788, 0.501, 0.7698], ["Zr", 0.7844, 0.2922, 0.9399], ["Sc", 0.3836, 0.5804, 0.6911], ["O", 0.0984, 0.6614, 0.7942], ["O", 0.3103, 0.6505, 0.96], ["O", 0.0516, 0.7607, 0.851], ["O", 0.1893, 0.529, 0.6788], ["O", 0.2767, 0.1871, 0.8466], ["O", 0.0072, 0.6681, 0.6859], ["Zr", 0.7582, 0.2544, 0.8238], ["Zr", 0.9815, 0.2549, 0.7646], ["O", 0.4524, 0.3256, 0.804], ["Zr", 0.3707, 0.0065, 0.9397], ["O", 0.1943, 0.9784, 0.695], ["O", 0.5777, 0.7194, 0.6784], ["O", 0.6585, 0.8322, 0.9574], ["O", 0.3543, 0.7054, 0.636], ["Sc", 0.5057, 0.656, 0.7637], ["O", 0.9987, 0.9068, 0.8014], ["N", 0.4309, 0.7931, 0.7752], ["O", 0.3186, 0.9391, 0.8452], ["O", 0.3681, 0.3428, 0.9016], ["O", 0.4448, 0.4988, 0.8467], ["O", 0.8785, 0.8564, 0.6928], ["O", 0.5165, 0.0632, 0.7427], ["O", 0.503, 0.4762, 0.7485], ["Sc", 0.9321, 0.2591, 0.8805], ["O", 0.8045, 0.6447, 0.636], ["O", 0.1554, 0.3452, 0.8583], ["O", 0.493, 0.5047, 0.9592], ["N", 0.0188, 0.4636, 0.747], ["O", 0.5492, 0.0237, 0.6353], ["O", 0.9326, 0.3544, 0.7973], ["Sc", 0.781, 0.4428, 0.8752], ["O", 0.8796, 0.386, 0.904], ["Zr", 0.6096, 0.9752, 0.77], ["Sc", 0.9114, 0.8013, 0.8697], ["Sc", 0.0952, 0.5137, 0.822], ["Zr", 0.0402, 0.886, 0.9324], ["O", 0.7489, 0.1123, 0.906], ["Sc", 0.6922, 0.2234, 0.72], ["Zr", 0.8314, 0.9787, 0.719], ["O", 0.6771, 0.8568, 0.6317], ["O", 0.9952, 0.0002, 0.8583], ["O", 0.368, 0.8331, 0.6862], ["O", 0.7949, 0.1389, 0.7416], ["O", 0.9775, 0.9608, 0.6365], ["O", 0.2461, 0.6496, 0.8499], ["Sc", 0.9409, 0.0614, 0.8228], ["Sc", 0.1847, 0.6907, 0.6597], ["N", 0.8639, 0.6628, 0.7489], ["Sc", 0.3002, 0.5411, 0.8755], ["Sc", 0.0156, 0.816, 0.7175], ["O", 0.3883, 0.915, 0.901], ["N", 0.0872, 0.2592, 0.7292], ["O", 0.2151, 0.6097, 0.9035], ["N", 0.3197, 0.5659, 0.7332]]}, "structure_after_r2scan": {"lattice_angstrom": [[9.567, 5.524, 0.0], [-9.567, 5.524, 0.0], [0.0, 0.0, 47.029]], "sites_fractional": [["Ga", 0.0034, 0.5058, 0.5971], ["Ga", 0.1705, 0.8366, 0.5973], ["Ga", 0.994, 0.9943, 0.5983], ["Ga", 0.1666, 0.3308, 0.5911], ["Ga", 0.3384, 0.6758, 0.5977], ["Ga", 0.336, 0.1685, 0.6011], ["Ga", 0.5045, 0.5019, 0.5902], ["Ga", 0.6692, 0.8406, 0.5942], ["Ga", 0.5046, 0.0039, 0.5972], ["Ga", 0.6709, 0.3338, 0.5983], ["Ga", 0.836, 0.666, 0.5976], ["Ga", 0.8387, 0.1691, 0.5952], ["N", 0.1709, 0.6699, 0.5829], ["N", 0.338, 0.005, 0.5837], ["N", 0.1655, 0.1634, 0.5837], ["N", 0.3354, 0.5026, 0.5841], ["N", 0.5013, 0.8368, 0.5818], ["N", 0.5032, 0.3338, 0.5838], ["N", 0.67, 0.6699, 0.5825], ["N", 0.8381, 0.0039, 0.5815], ["N", 0.6709, 0.1707, 0.5826], ["N", 0.8336, 0.4997, 0.5831], ["N", 0.0005, 0.8313, 0.5831], ["N", 0.0058, 0.3407, 0.5824], ["Ga", 0.167, 0.6677, 0.5419], ["Ga", 0.3341, 0.0004, 0.5424], ["Ga", 0.1663, 0.1637, 0.5418], ["Ga", 0.3332, 0.5019, 0.5406], ["Ga", 0.4998, 0.8346, 0.5412], ["Ga", 0.5003, 0.3305, 0.5416], ["Ga", 0.6695, 0.6689, 0.5408], ["Ga", 0.835, 0.001, 0.541], ["Ga", 0.6665, 0.1669, 0.5417], ["Ga", 0.8329, 0.4998, 0.542], ["Ga", 0.0003, 0.8329, 0.542], ["Ga", 0.9993, 0.3347, 0.5408], ["N", 0.0, 0.5, 0.5278], ["N", 0.1667, 0.8333, 0.5278], ["N", 0.0, 0.0, 0.5278], ["N", 0.1667, 0.3333, 0.5278], ["N", 0.3333, 0.6667, 0.5278], ["N", 0.3333, 0.1667, 0.5278], ["N", 0.5, 0.5, 0.5278], ["N", 0.6667, 0.8333, 0.5278], ["N", 0.5, 0.0, 0.5278], ["N", 0.6667, 0.3333, 0.5278], ["N", 0.8333, 0.6667, 0.5278], ["N", 0.8333, 0.1667, 0.5278], ["Ga", 0.0, 0.5, 0.4862], ["Ga", 0.1667, 0.8333, 0.4862], ["Ga", 0.0, 0.0, 0.4862], ["Ga", 0.1667, 0.3333, 0.4862], ["Ga", 0.3333, 0.6667, 0.4862], ["Ga", 0.3333, 0.1667, 0.4862], ["Ga", 0.5, 0.5, 0.4862], ["Ga", 0.6667, 0.8333, 0.4862], ["Ga", 0.5, 0.0, 0.4862], ["Ga", 0.6667, 0.3333, 0.4862], ["Ga", 0.8333, 0.6667, 0.4862], ["Ga", 0.8333, 0.1667, 0.4862], ["N", 0.1667, 0.6667, 0.4725], ["N", 0.3333, 1.0, 0.4725], ["N", 0.1667, 0.1667, 0.4725], ["N", 0.3333, 0.5, 0.4725], ["N", 0.5, 0.8333, 0.4725], ["N", 0.5, 0.3333, 0.4725], ["N", 0.6667, 0.6667, 0.4725], ["N", 0.8333, 1.0, 0.4725], ["N", 0.6667, 0.1667, 0.4725], ["N", 0.8333, 0.5, 0.4725], ["N", 0.0, 0.8333, 0.4725], ["N", 1.0, 0.3333, 0.4725], ["Ga", 0.1667, 0.6667, 0.4309], ["Ga", 0.3333, 1.0, 0.4309], ["Ga", 0.1667, 0.1667, 0.4309], ["Ga", 0.3333, 0.5, 0.4309], ["Ga", 0.5, 0.8333, 0.4309], ["Ga", 0.5, 0.3333, 0.4309], ["Ga", 0.6667, 0.6667, 0.4309], ["Ga", 0.8333, 1.0, 0.4309], ["Ga", 0.6667, 0.1667, 0.4309], ["Ga", 0.8333, 0.5, 0.4309], ["Ga", 0.0, 0.8333, 0.4309], ["Ga", 1.0, 0.3333, 0.4309], ["N", 0.0, 0.5, 0.4173], ["N", 0.1667, 0.8333, 0.4173], ["N", 0.0, 0.0, 0.4173], ["N", 0.1667, 0.3333, 0.4173], ["N", 0.3333, 0.6667, 0.4173], ["N", 0.3333, 0.1667, 0.4173], ["N", 0.5, 0.5, 0.4173], ["N", 0.6667, 0.8333, 0.4173], ["N", 0.5, 0.0, 0.4173], ["N", 0.6667, 0.3333, 0.4173], ["N", 0.8333, 0.6667, 0.4173], ["N", 0.8333, 0.1667, 0.4173], ["Ga", 0.0, 0.5, 0.3757], ["Ga", 0.1667, 0.8333, 0.3757], ["Ga", 0.0, 0.0, 0.3757], ["Ga", 0.1667, 0.3333, 0.3757], ["Ga", 0.3333, 0.6667, 0.3757], ["Ga", 0.3333, 0.1667, 0.3757], ["Ga", 0.5, 0.5, 0.3757], ["Ga", 0.6667, 0.8333, 0.3757], ["Ga", 0.5, 0.0, 0.3757], ["Ga", 0.6667, 0.3333, 0.3757], ["Ga", 0.8333, 0.6667, 0.3757], ["Ga", 0.8333, 0.1667, 0.3757], ["N", 0.1667, 0.6667, 0.3621], ["N", 0.3333, 1.0, 0.3621], ["N", 0.1667, 0.1667, 0.3621], ["N", 0.3333, 0.5, 0.3621], ["N", 0.5, 0.8333, 0.3621], ["N", 0.5, 0.3333, 0.3621], ["N", 0.6667, 0.6667, 0.3621], ["N", 0.8333, 1.0, 0.3621], ["N", 0.6667, 0.1667, 0.3621], ["N", 0.8333, 0.5, 0.3621], ["N", 0.0, 0.8333, 0.3621], ["N", 1.0, 0.3333, 0.3621], ["H", 0.3333, 1.0, 0.3404], ["H", 0.1667, 0.1667, 0.3404], ["H", 0.3333, 0.5, 0.3404], ["H", 0.5, 0.8333, 0.3404], ["H", 0.6667, 0.6667, 0.3404], ["H", 0.6667, 0.1667, 0.3404], ["H", 0.8333, 0.5, 0.3404], ["H", 0.0, 0.8333, 0.3404], ["H", 1.0, 0.3333, 0.3404], ["Ga", 0.9932, 0.4942, 0.9981], ["Ga", 0.1668, 0.8317, 0.9982], ["Ga", 0.9951, 0.9985, 0.9979], ["Ga", 0.1647, 0.3308, 0.0064], ["Ga", 0.3269, 0.6661, 0.9995], ["Ga", 0.333, 0.1632, 0.9978], ["Ga", 0.4981, 0.4973, 0.9991], ["Ga", 0.6662, 0.8363, 0.997], ["Ga", 0.499, 0.9969, 0.0015], ["Ga", 0.6621, 0.3331, 0.0014], ["Ga", 0.8335, 0.6668, 0.0067], ["Ga", 0.831, 0.1622, 1.0], ["N", 0.1603, 0.6618, 0.0134], ["N", 0.3307, 0.9974, 0.0141], ["N", 0.1654, 0.1635, 0.0131], ["N", 0.3327, 0.5, 0.0133], ["N", 0.498, 0.8274, 0.0136], ["N", 0.4958, 0.3332, 0.014], ["N", 0.6644, 0.667, 0.0125], ["N", 0.8289, 0.9966, 0.0138], ["N", 0.6667, 0.1676, 0.0139], ["N", 0.8311, 0.4987, 0.0147], ["N", 0.0011, 0.8341, 0.0138], ["N", 0.9973, 0.3302, 0.014], ["Ga", 0.1658, 0.6666, 0.0545], ["Ga", 0.3328, 0.9996, 0.0549], ["Ga", 0.1669, 0.1644, 0.0551], ["Ga", 0.3346, 0.5017, 0.0554], ["Ga", 0.5001, 0.8326, 0.0547], ["Ga", 0.4988, 0.3328, 0.055], ["Ga", 0.6649, 0.6675, 0.0551], ["Ga", 0.8324, 0.9991, 0.0547], ["Ga", 0.6665, 0.1664, 0.0551], ["Ga", 0.8334, 0.4987, 0.056], ["Ga", 0.0025, 0.8352, 0.0554], ["Ga", 0.9981, 0.333, 0.0556], ["N", 0.0, 0.5, 0.0688], ["N", 0.1667, 0.8333, 0.0688], ["N", 0.0, 0.0, 0.0688], ["N", 0.1667, 0.3333, 0.0688], ["N", 0.3333, 0.6667, 0.0688], ["N", 0.3333, 0.1667, 0.0688], ["N", 0.5, 0.5, 0.0688], ["N", 0.6667, 0.8333, 0.0688], ["N", 0.5, 0.0, 0.0688], ["N", 0.6667, 0.3333, 0.0688], ["N", 0.8333, 0.6667, 0.0688], ["N", 0.8333, 0.1667, 0.0688], ["Ga", 0.0, 0.5, 0.1104], ["Ga", 0.1667, 0.8333, 0.1104], ["Ga", 0.0, 0.0, 0.1104], ["Ga", 0.1667, 0.3333, 0.1104], ["Ga", 0.3333, 0.6667, 0.1104], ["Ga", 0.3333, 0.1667, 0.1104], ["Ga", 0.5, 0.5, 0.1104], ["Ga", 0.6667, 0.8333, 0.1104], ["Ga", 0.5, 0.0, 0.1104], ["Ga", 0.6667, 0.3333, 0.1104], ["Ga", 0.8333, 0.6667, 0.1104], ["Ga", 0.8333, 0.1667, 0.1104], ["N", 0.1667, 0.6667, 0.1241], ["N", 0.3333, 1.0, 0.1241], ["N", 0.1667, 0.1667, 0.1241], ["N", 0.3333, 0.5, 0.1241], ["N", 0.5, 0.8333, 0.1241], ["N", 0.5, 0.3333, 0.1241], ["N", 0.6667, 0.6667, 0.1241], ["N", 0.8333, 1.0, 0.1241], ["N", 0.6667, 0.1667, 0.1241], ["N", 0.8333, 0.5, 0.1241], ["N", 0.0, 0.8333, 0.1241], ["N", 1.0, 0.3333, 0.1241], ["Ga", 0.1667, 0.6667, 0.1657], ["Ga", 0.3333, 1.0, 0.1657], ["Ga", 0.1667, 0.1667, 0.1657], ["Ga", 0.3333, 0.5, 0.1657], ["Ga", 0.5, 0.8333, 0.1657], ["Ga", 0.5, 0.3333, 0.1657], ["Ga", 0.6667, 0.6667, 0.1657], ["Ga", 0.8333, 1.0, 0.1657], ["Ga", 0.6667, 0.1667, 0.1657], ["Ga", 0.8333, 0.5, 0.1657], ["Ga", 0.0, 0.8333, 0.1657], ["Ga", 1.0, 0.3333, 0.1657], ["N", 0.0, 0.5, 0.1793], ["N", 0.1667, 0.8333, 0.1793], ["N", 0.0, 0.0, 0.1793], ["N", 0.1667, 0.3333, 0.1793], ["N", 0.3333, 0.6667, 0.1793], ["N", 0.3333, 0.1667, 0.1793], ["N", 0.5, 0.5, 0.1793], ["N", 0.6667, 0.8333, 0.1793], ["N", 0.5, 0.0, 0.1793], ["N", 0.6667, 0.3333, 0.1793], ["N", 0.8333, 0.6667, 0.1793], ["N", 0.8333, 0.1667, 0.1793], ["Ga", 0.0, 0.5, 0.2209], ["Ga", 0.1667, 0.8333, 0.2209], ["Ga", 0.0, 0.0, 0.2209], ["Ga", 0.1667, 0.3333, 0.2209], ["Ga", 0.3333, 0.6667, 0.2209], ["Ga", 0.3333, 0.1667, 0.2209], ["Ga", 0.5, 0.5, 0.2209], ["Ga", 0.6667, 0.8333, 0.2209], ["Ga", 0.5, 0.0, 0.2209], ["Ga", 0.6667, 0.3333, 0.2209], ["Ga", 0.8333, 0.6667, 0.2209], ["Ga", 0.8333, 0.1667, 0.2209], ["N", 0.1667, 0.6667, 0.2345], ["N", 0.3333, 1.0, 0.2345], ["N", 0.1667, 0.1667, 0.2345], ["N", 0.3333, 0.5, 0.2345], ["N", 0.5, 0.8333, 0.2345], ["N", 0.5, 0.3333, 0.2345], ["N", 0.6667, 0.6667, 0.2345], ["N", 0.8333, 1.0, 0.2345], ["N", 0.6667, 0.1667, 0.2345], ["N", 0.8333, 0.5, 0.2345], ["N", 0.0, 0.8333, 0.2345], ["N", 1.0, 0.3333, 0.2345], ["H", 0.3333, 1.0, 0.2562], ["H", 0.1667, 0.1667, 0.2562], ["H", 0.3333, 0.5, 0.2562], ["H", 0.5, 0.8333, 0.2562], ["H", 0.6667, 0.6667, 0.2562], ["H", 0.6667, 0.1667, 0.2562], ["H", 0.8333, 0.5, 0.2562], ["H", 0.0, 0.8333, 0.2562], ["H", 1.0, 0.3333, 0.2562], ["O", 0.4865, 0.6366, 0.8998], ["O", 0.017, 0.1638, 0.9062], ["O", 0.2032, 0.8044, 0.7357], ["Zr", 0.8293, 0.7915, 0.772], ["Sc", 0.624, 0.5114, 0.8183], ["Zr", 0.1792, 0.167, 0.885], ["O", 0.8353, 0.1286, 0.8481], ["O", 0.0486, 0.7206, 0.9065], ["Sc", 0.3017, 0.342, 0.73], ["O", 0.0026, 0.5345, 0.6351], ["O", 0.795, 0.0655, 0.7954], ["O", 0.2202, 0.4632, 0.8008], ["Sc", 0.6685, 0.5104, 0.7275], ["Sc", 0.5744, 0.0792, 0.8879], ["N", 0.6835, 0.3533, 0.7476], ["O", 0.2808, 0.0266, 0.7946], ["O", 0.6746, 0.3288, 0.6382], ["Sc", 0.4918, 0.2197, 0.7691], ["Zr", 0.1215, 0.6285, 0.9382], ["N", 0.3505, 0.1646, 0.9586], ["O", 0.7352, 0.5957, 0.8582], ["O", 0.1958, 0.0188, 0.9078], ["O", 0.4947, 0.9809, 0.9634], ["N", 0.6188, 0.2287, 0.8562], ["Sc", 0.4838, 0.297, 0.6691], ["O", 0.573, 0.1264, 0.7988], ["O", 0.5468, 0.1794, 0.9199], ["Sc", 0.4832, 0.6691, 0.941], ["Sc", 0.773, 0.7864, 0.6581], ["Sc", 0.416, 0.1251, 0.8299], ["O", 0.6729, 0.4753, 0.6855], ["O", 0.8658, 0.1941, 0.6329], ["O", 0.5252, 0.1575, 0.6899], ["Zr", 0.495, 0.3351, 0.9362], ["N", 0.9658, 0.467, 0.959], ["O", 0.827, 0.1567, 0.961], ["Sc", 0.8414, 0.0083, 0.9324], ["Sc", 0.159, 0.0004, 0.6548], ["Sc", 0.0543, 0.4001, 0.7086], ["N", 0.6946, 0.8495, 0.7477], ["O", 0.6654, 0.3531, 0.9628], ["N", 0.9743, 0.9818, 0.9594], ["Sc", 0.148, 0.0639, 0.7712], ["Zr", 0.3584, 0.9618, 0.711], ["Sc", 0.5546, 0.5177, 0.8829], ["N", 0.9871, 0.948, 0.7441], ["O", 0.0932, 0.1841, 0.7969], ["N", 0.6494, 0.6644, 0.7936], ["O", 0.7531, 0.4378, 0.8078], ["Zr", 0.2296, 0.6544, 0.757], ["N", 0.3291, 0.1819, 0.6399], ["N", 0.1662, 0.8241, 0.958], ["O", 0.7001, 0.0222, 0.6854], ["Zr", 0.2138, 0.7733, 0.8756], ["Zr", 0.7157, 0.1664, 0.6576], ["O", 0.8402, 0.3343, 0.687], ["O", 0.6563, 0.449, 0.9064], ["Sc", 0.144, 0.8441, 0.8143], ["O", 0.8661, 0.8416, 0.9091], ["O", 0.9211, 0.4016, 0.8505], ["O", 0.3197, 0.1781, 0.7464], ["O", 0.1785, 0.8459, 0.6361], ["Zr", 0.8463, 0.5112, 0.6635], ["Zr", 0.2831, 0.3424, 0.8218], ["O", 0.3782, 0.3822, 0.6906], ["Sc", 0.5293, 0.8477, 0.6596], ["Zr", 0.8703, 0.4902, 0.7704], ["Zr", 0.782, 0.2889, 0.939], ["Sc", 0.3741, 0.5674, 0.6897], ["O", 0.0943, 0.6558, 0.7938], ["O", 0.308, 0.6461, 0.9603], ["O", 0.0453, 0.7425, 0.8507], ["O", 0.1801, 0.5151, 0.6771], ["O", 0.2756, 0.1807, 0.847], ["O", 0.0046, 0.66, 0.6853], ["Zr", 0.7565, 0.2302, 0.823], ["Zr", 0.9782, 0.254, 0.766], ["O", 0.4449, 0.3191, 0.8039], ["Zr", 0.3673, 0.0034, 0.9393], ["O", 0.1976, 0.9731, 0.695], ["O", 0.5727, 0.7075, 0.678], ["O", 0.6544, 0.828, 0.9575], ["O", 0.352, 0.6987, 0.6359], ["Sc", 0.5108, 0.6565, 0.762], ["O", 0.988, 0.8965, 0.8023], ["N", 0.4288, 0.785, 0.7731], ["O", 0.31, 0.9301, 0.8452], ["O", 0.368, 0.3363, 0.902], ["O", 0.4401, 0.4926, 0.8467], ["O", 0.8867, 0.8629, 0.6928], ["O", 0.5135, 0.0572, 0.7425], ["O", 0.4974, 0.4733, 0.7466], ["Sc", 0.934, 0.2552, 0.8808], ["O", 0.8017, 0.6415, 0.6363], ["O", 0.1551, 0.3378, 0.8602], ["O", 0.4928, 0.5025, 0.9593], ["N", 0.0113, 0.4505, 0.7476], ["O", 0.5463, 0.017, 0.6352], ["O", 0.926, 0.3541, 0.7975], ["Sc", 0.7758, 0.4297, 0.8727], ["O", 0.8789, 0.3843, 0.9037], ["Zr", 0.6084, 0.9719, 0.7695], ["Sc", 0.912, 0.7889, 0.8708], ["Sc", 0.0883, 0.5095, 0.8222], ["Zr", 0.0378, 0.8834, 0.9327], ["O", 0.7493, 0.111, 0.9072], ["Sc", 0.6896, 0.2163, 0.7202], ["Zr", 0.8559, 0.9904, 0.7211], ["O", 0.6763, 0.8512, 0.6321], ["O", 0.9952, 0.9875, 0.8588], ["O", 0.3639, 0.8208, 0.6859], ["O", 0.7921, 0.1343, 0.7421], ["O", 0.9766, 0.9576, 0.6363], ["O", 0.2452, 0.6431, 0.8497], ["Sc", 0.9329, 0.0448, 0.8236], ["Sc", 0.181, 0.6827, 0.6598], ["N", 0.8601, 0.651, 0.7474], ["Sc", 0.3006, 0.5363, 0.8752], ["Sc", 0.017, 0.8066, 0.7174], ["O", 0.3858, 0.91, 0.9011], ["N", 0.0696, 0.2372, 0.7293], ["O", 0.2135, 0.6045, 0.9033], ["N", 0.3034, 0.5486, 0.7314]]}, "definitions": "The barrier for holes is the channel's valence edge less the insulator's, and that for electrons is the insulator's conduction edge less the channel's. By our own rule, the glass's valence edge passes over one filled level for every 20 anions, which in oxides usually puts it 0.2 to 0.7 eV under the highest, and with nitrogen can put it further. Its conduction edge passes over up to as many empty levels that are spread over fewer than ten atoms.", "run_times": ["r²SCAN and HSE06 on the channel's crystal (4 atoms): 11 s on 16 vCPUs (Intel Xeon).", "melt, quench and vibrations of the glass with PET-MAD, 6 runs (107 atoms): 2,643 to 2,856 s each on 4 vCPUs (AMD EPYC).", "r²SCAN relaxation of the glass in the DFT code, 6 runs (107 atoms): 158 to 293 s each on 16 vCPUs (Intel Xeon).", "levels of the glass in the DFT code, once with HSE06 and twice with dielectric-dependent PBE0, 6 runs (107 atoms): 425 to 522 s each on 16 vCPUs (Intel Xeon).", "melt and quench of the insulator on the channel with PET-MAD, 10 runs (291 atoms): 739 to 2,515 s each on 16 vCPUs (AMD EPYC, Intel Xeon).", "r²SCAN relaxation of the stack in the DFT code, 10 runs (381 atoms): 373 to 883 s each on 16 vCPUs (Intel Xeon)."]}